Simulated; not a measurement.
{"formula": "SnO2", "space_group": "P4_2/mnm", "property": "relaxed structure and formation energy", "method": {"name": "r²SCAN", "program": "dft", "known_error": "On oxides and halides in our tests, it missed measured formation enthalpies by 0.07 eV per atom and volumes by 1% on average. Its competing phases and elements may have used one too. Put on one zero, their energies agreed within 0.13 meV per atom in nine of ten, but about one magnetic run in fifty ended in another state."}, "notes": ["A learned potential took the relaxation's first steps, and DFT finished it. No distortion of lower symmetry was looked for, except any that an order of spins or orbitals brings, so the crystal may be unstable against one.", "The values with spin–orbit coupling rest on a further run, with no atom moved. All the others leave it out.", "The hull is built from a list of measured and predicted phases of these elements, in the same method. Most of those were relaxed by a learned potential and then loosely by DFT, which in a few left the potential's cell as it was.", "The formation energy is relative to grey Sn and O₂ molecules.", "The gap of an oxide of Zn, Cd, In or tetravalent Sn in r²SCAN is often half the real one."], "values": {"formation_energy_eV_per_atom": -1.869, "energy_above_hull_meV_per_atom": 0, "cohesive_energy_eV_per_atom": 4.85, "band_gap_eV": 1.77, "gap_is_direct": true, "least_direct_gap_eV": 1.77, "density_g_per_cm3": 6.9, "volume_Å3_per_atom": 12.09, "magnetic_order": "none", "formation_energy_with_spin_orbit_eV_per_atom": -1.861, "band_gap_with_spin_orbit_eV": 1.77, "least_direct_gap_with_spin_orbit_eV": 1.77, "dimensions_of_bonding": 3, "is_polar": false, "nearest_neighbours_Å": {"Sn–O": 2.06}, "neighbours": {"Sn": "6 O (2 at 2.06 and 4 at 2.07 Å) [SnO₆ octahedron, angles 78 to 102°]", "O": "3 Sn (1 at 2.06 and 2 at 2.07 Å)"}, "shortest_distances_of_other_pairs_Å": {"Sn–Sn": 3.2}, "lowest_mixture_of_other_formulas": [{"formula": "Sn2O3", "space_group": "R-3", "share_of_atoms": 0.833, "formation_energy_eV_per_atom": -1.62, "structure_is_from": "OQMD"}, {"formula": "O2", "space_group": "C2/m", "share_of_atoms": 0.167, "formation_energy_eV_per_atom": -0.028, "structure_is_from": "the Materials Project"}], "energy_above_that_mixture_meV_per_atom": -514}, "measured": ["Measured at an unlisted temperature: a = 4.737 Å and c = 3.186 Å (Bolzan et al., Acta Crystallographica B, 1997; COD 2101853). The relaxed volume is 1.4% larger. In the measured cell, the relaxed fractional coordinates put every atom within 0.01 Å of its measured place.", "The measured enthalpy of formation is −2.007 eV per atom, at room temperature, taken here to be of the form with space group P4_2/mnm (quoted by Friedrich et al., arXiv:1811.08952, 2018).", "The measured band gap is about 3.59 eV, with the exciton binding energy added, at an unstated temperature, by two-photon absorption, taken here to be of the form with space group P4_2/mnm (assessed by Schleife et al., Physical Review B, 2011).", "The measured binding energy of the exciton is 0.03 eV, from the exciton spectra (quoted by Agekyan et al., Solids, 2025).", "The measured electron mass is 0.234 mₑ, along c, the longitudinal mass, by cyclotron resonance (Button et al., Physical Review B, 1971).", "The measured electron mass is 0.299 mₑ, in the basal plane, the transverse mass, by cyclotron resonance (Button et al., Physical Review B, 1971).", "The measured bulk modulus is 203 GPa, at a pressure of 0.1 GPa (quoted by Casali et al., Journal of Physics: Condensed Matter, 2013).", "The measured isotropic shear modulus is 101 GPa (quoted by Casali et al., Journal of Physics: Condensed Matter, 2013).", "The measured isotropic Young's modulus is 262 GPa (quoted by Casali et al., Journal of Physics: Condensed Matter, 2013).", "The measured isotropic Poisson's ratio is 0.29 (quoted by Casali et al., Journal of Physics: Condensed Matter, 2013).", "The measured hardness is 12.8 GPa, a mean Vickers hardness, under 0.98 N, by microindentation, on polished sections of the mineral (Young, thesis, 1961).", "The measured longitudinal speed of sound is 7.05 km/s (quoted by Casali et al., Journal of Physics: Condensed Matter, 2013).", "The measured transverse speed of sound is 3.81 km/s (quoted by Casali et al., Journal of Physics: Condensed Matter, 2013).", "The measured Debye temperature is 555 K, from the elastic constants (quoted by Casali et al., Journal of Physics: Condensed Matter, 2013).", "The measured thermal conductivity of the lattice is 98 W/(m K), along c, at 300 K, on a single crystal, the higher of two values, the other being 55 (quoted by Toher et al., arXiv:1407.7789, 2014).", "The measured highest zone-centre phonon that isn't an LO mode is 781 cm⁻¹ (quoted by Casali et al., Journal of Physics: Condensed Matter, 2013).", "The measured static permittivity is 9.58, along c, from infrared spectra, on a single crystal (quoted by Wang et al., arXiv:2401.12158, 2024).", "The measured static permittivity is 13.5, in the basal plane, from infrared spectra, on a single crystal (quoted by Wang et al., arXiv:2401.12158, 2024).", "The measured electronic permittivity is 4.17, along c, on a single crystal (quoted by Wang et al., arXiv:2401.12158, 2024).", "The measured electronic permittivity is 3.79, in the basal plane, on a single crystal (quoted by Wang et al., arXiv:2401.12158, 2024).", "The measured refractive index is 2.098, for visible light polarised along c (quoted by Fleischer et al., U.S. Geological Survey Bulletin 1627, 1984).", "The measured refractive index is 2.001, for visible light polarised in the basal plane (quoted by Fleischer et al., U.S. Geological Survey Bulletin 1627, 1984).", "The measured isomer shift of its Sn atoms is 0.01 mm/s, against BaSnO₃, at room temperature, by Mössbauer spectroscopy, on a bulk sample (Barros et al., Nanomaterials, 2019).", "The measured quadrupole splitting of its Sn atoms is 0.54 mm/s, from 20 to 300 K, by ¹¹⁹Sn Mössbauer spectroscopy (Ibrahim et al., International Journal of Molecular Sciences, 2024).", "The measured elastic constants are C₁₁ = 262 GPa, C₁₂ = 177 GPa, C₁₃ = 156 GPa, C₃₃ = 449 GPa, C₄₄ = 103 GPa and C₆₆ = 207 GPa (quoted by Casali et al., Journal of Physics: Condensed Matter, 2013).", "A measured enthalpy of formation is usually for about 298 K, and from the elements in their standard states. It includes zero-point motion and the heat that the compound and its elements take up from 0 K, which a calculated formation energy leaves out.", "A measured gap includes the effects of vibrations and of spin–orbit coupling, which usually narrow it, and an optical one is lower again by the exciton's binding. Where the gap is indirect, a value that isn't said to be direct or indirect may be the lowest direct gap.", "Measured: band gap 3.5 eV (approximate).", "Measured: band gap 3.62 eV (rutile, 298 K).", "Measured: band gap 3.6 eV (n-type).", "Measured: band gap 3.7 eV (rutile).", "Measured: band gap 3.6 eV (tetragonal).", "Measured: band gap 3.5 eV (rutile).", "Measured: cohesive energy 1381.1 kJ/mol (enthalpy of atomisation at 298.15 K).", "Measured: cohesive energy 330 kcal/mol (rutile).", "Measured: cohesive energy 4.76 eV per atom (heats of formation).", "Measured: density 6.99 g/cm³ (cassiterite, pure material).", "Measured: density 6.95 g/cm³ (cassiterite, single crystal).", "Measured: density 6.8 g/cm³ (cassiterite, natural mineral, specific gravity).", "Measured: formation enthalpy -577.6 kJ/mol (298 K).", "Measured: formation enthalpy -580.8 kJ/mol (298 K, combustion calorimetry).", "Measured: formation enthalpy -580.7 kJ/mol (tetragonal, 298 K).", "Measured: volume 11.91 Å³/atom (diffraction).", "Measured: volume 11.92 Å³/atom (diffraction)."], "structure": {"cell": {"a": 4.76, "c": 3.201}, "sites": [["Sn", "2a", 0, 0, 0], ["O", "4f", 0.3059, 0.3059, 0]], "relaxed_in": "r²SCAN", "before_relaxation": {"source": "a calculated one from the Materials Project", "space_group": "Pnnm", "cell": {"a": 4.788, "b": 4.867, "c": 3.241}, "sites": [["Sn", "2a", 0, 0, 0], ["O", "4g", 0.2919, 0.321, 0]]}}, "notes_on_the_results": {"notes": ["The crystal's relaxation began in space group Pnnm with 6 atoms in the primitive cell, and ended within 0.03 Å of the higher symmetry of space group P4_2/mnm.", "Through its 6 O, Sn shares edges with 2 Sn, and corners with 8 Sn (Sn–O–Sn 129°).", "Another structure of this formula, one from the Materials Project in space group Pbcn, lies 11 meV per atom above the crystal.", "The relaxed crystal is itself among the listed phases, one from the Materials Project, and the Materials Project or the COD lists a sample in its space group.", "No moments survive from a start with parallel spins.", "The band gap is direct, at Γ."]}, "run_times": {"relaxation_and_ground_state": ["r²SCAN single point, 3 runs (6 atoms): from 5 s (72 k-points) to 7 s (504 k-points) on 4 vCPUs (AMD EPYC), summing to 18 s.", "r²SCAN relaxation (6 atoms, 128 k-points, 7 steps): 8 s on 4 vCPUs (AMD EPYC).", "r²SCAN single point with band energies, 2 runs (6 atoms, 175 k-points): 6 s (bands at 3 k-points) and 11 s (bands at 93 k-points) on 4 vCPUs (Intel Xeon).", "r²SCAN+SOC single point with band energies (6 atoms, 72 k-points, bands at 9 k-points): 7 s on 4 vCPUs (AMD EPYC).", "Together these used 3.3 vCPU-minutes."]}}